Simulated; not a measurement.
{"material": "amorphous SiO₂/largely crystalline HfO₂ with an oxide layer of 50% Ce and 50% Sc", "family": "dipole layers between amorphous silica and largely crystalline hafnia", "design": {"dopant": "Sc", "codopant": "Ce", "share": 50}, "added_cations_1e14_per_cm2": {"Ce": 3.63, "Sc": 3.63}, "method": "Learned potentials made this structure. NEP89 quenched the two films, and PET-MAD relaxed them, and then, with every mass set to 25 u, melted the middle of the stack at 5000 K, held it at 3200 K for 4.5 ps, cooled it to 1400 K in 9 ps and then to 100 K, and relaxed it. r²SCAN at 500 eV (PAW, Γ point, dipole correction) then relaxed it for up to 12 steps, towards 0.12 eV/Å. Atoms tagged 0 stayed where the potentials put them, and those tagged 2 moved as one body. The undoped stacks' and crystalline oxides' values were calculated beforehand in the DFT code, with the same PAW files. A threshold shift is the vacuum step of a blank, which is the same stack with a layer of HfO₂, less this stack's.", "check_against_measurements": "This method missed its check: for six elements, differences between mean shifts were 0.32 V off, where 0.25 was allowed and predicting no change gives 0.44. That supports a large change's direction, and not its size. The other quantities are unchecked. No measured shift was compared for Ce. Measured with Sc alone, in other stacks: −0.05 V for a whole film of its oxide, with fixed charge taken out (Adachi et al., ECS Transactions 11(4), 157, 2007).", "limits": "There is no silicon channel, gate metal or fixed charge, and the layer was put at the interface by hand. The potentials have no explicit long-range electrostatics. PET-MAD's energies favour large dipoles more than r²SCAN's do, so it probably exaggerates differences between layers. The slab's free faces can set its gap. The melt's height is fixed by an assumed volume for each oxide, which the added thickness mostly repeats.", "note": "This is one small glass. Its step scatters from glass to glass by 0.6 to 1.2 V, depending on the layer, so only the mean of many is a prediction. A state's shares are as the DFT code divides it among the atoms, and another division would give other shares.", "zero_of_the_shifts": "The blank only adds HfO₂ to HfO₂, which should shift nothing, yet its vacuum step lies 0.26 ± 0.05 V from that of the stack with no layer, for an unknown cause. So the zero of these shifts is unsure by about that much, and those from the blank were mostly more negative than the measured ones.", "threshold_shift_of_all_cells_V": {"mean": -0.417, "standard_error": 0.062, "cells": 126, "mean_from_the_stack_with_no_layer": -0.152}, "r2SCAN": {"vacuum_step_hafnia_less_silica_eV": -0.333, "slab_gap_eV": 0.988, "highest_filled_state_shares": {"O": 0.95, "Si": 0.0, "Hf": 0.05, "Sc": 0.0, "Ce": 0.0}, "lowest_empty_state_shares": {"O": 0.03, "Si": 0.0, "Hf": 0.0, "Sc": 0.0, "Ce": 0.97}, "threshold_shift_V": -1.595, "largest_force_left_eV_per_angstrom": 0.075, "dopants": {"Ce": {"effective_coordination_number": 3.27, "oxygen_bond_angstrom": 2.142, "share_of_its_oxygens_on_Si": 0.46, "share_of_its_oxygens_on_Hf": 0.15}, "Sc": {"effective_coordination_number": 5.3, "oxygen_bond_angstrom": 2.097, "share_of_its_oxygens_on_Si": 0.41, "share_of_its_oxygens_on_Hf": 0.45}}, "Si_O_Si_bridges": 41, "oxygens_on_one_Si": 14, "O_O_bonds": 0}, "structure_from_the_learned_potentials": {"cell_angstrom": [10.5, 10.5, 29.0], "elements": "O O O O Si O O Si Si Si O O Si O O O O Si Si O O O O O Si Si O Si O O O O O Si Si Si O Si Si Si Si O O O O O O Si O O O O O O O O O O Si Si Si O O Si O O Si O O O Si O O O O O Hf O O Hf O O O O Hf O O O O O O O Hf O Hf O Hf O O Hf O O Hf Hf Hf Hf O Hf Hf O O Hf O O Hf O O O O O O Hf Hf O Hf O O O O O Hf Hf Hf O O Hf O Hf O O Hf O O O O Sc O O Ce O O O O Ce O O O O O O Ce Sc Sc Ce Sc O", "tags": "1011010000011000100100010110010101111111100011011001010111101110100100012111122221221221111122111222111211122112121221212111211212122222122112221111111111111111111111", "positions_angstrom": [[1.402, 5.771, 10.457], [8.428, 9.501, 7.313], [1.548, 2.601, 9.207], [0.685, 0.897, 19.886], [6.46, 1.243, 5.837], [7.76, 3.408, 11.789], [7.334, 5.438, 5.554], [0.918, 10.482, 6.351], [5.293, 10.36, 8.082], [8.407, 6.592, 6.012], [3.147, 2.494, 5.92], [4.806, 9.304, 14.621], [8.132, 6.952, 10.529], [2.041, 4.934, 5.89], [6.105, 4.55, 7.804], [6.341, 0.931, 7.429], [5.013, 0.043, 9.68], [0.314, 2.493, 8.164], [7.405, 8.448, 8.009], [2.609, 9.599, 9.651], [0.814, 1.424, 7.074], [8.409, 8.034, 5.182], [5.873, 8.886, 7.62], [4.081, 5.164, 9.898], [0.693, 5.272, 6.758], [3.654, 10.366, 10.616], [6.541, 0.421, 12.939], [3.574, 0.929, 5.965], [9.287, 2.164, 8.557], [5.764, 3.38, 10.013], [3.861, 0.274, 7.441], [4.106, 9.66, 11.976], [2.281, 0.068, 5.453], [1.086, 9.482, 9.153], [4.396, 7.764, 15.111], [2.822, 5.191, 10.898], [5.575, 4.688, 12.394], [0.468, 6.572, 9.438], [9.558, 1.318, 10.039], [8.978, 1.097, 15.179], [3.48, 3.737, 15.422], [7.872, 6.982, 7.504], [10.147, 10.115, 5.403], [5.003, 0.852, 5.167], [8.307, 7.645, 11.992], [0.517, 8.135, 9.77], [0.218, 3.897, 7.423], [6.584, 4.286, 11.179], [2.762, 1.193, 11.136], [9.927, 5.966, 5.987], [1.153, 6.205, 7.986], [7.051, 5.726, 10.551], [7.592, 0.254, 5.177], [1.207, 2.065, 14.012], [3.555, 4.084, 7.931], [8.322, 0.78, 10.816], [3.337, 6.122, 12.104], [10.122, 1.087, 16.331], [1.679, 2.368, 10.793], [6.264, 4.364, 6.172], [4.442, 5.538, 13.135], [0.167, 0.197, 9.654], [9.427, 6.234, 9.794], [4.898, 4.13, 8.844], [0.065, 2.185, 11.18], [6.743, 2.852, 5.722], [3.355, 4.049, 6.305], [2.293, 3.708, 11.498], [0.94, 9.397, 7.555], [4.732, 4.597, 5.617], [8.635, 9.6, 5.704], [7.528, 8.225, 9.622], [4.568, 9.528, 22.018], [0.622, 7.676, 19.743], [0.46, 2.687, 18.082], [6.012, 4.21, 19.958], [9.625, 4.303, 18.644], [7.337, 0.782, 23.777], [2.039, 9.527, 21.811], [0.797, 2.529, 23.4], [7.336, 7.784, 23.789], [7.55, 8.494, 14.626], [7.336, 4.277, 23.784], [4.893, 4.283, 23.826], [4.399, 0.767, 18.645], [4.893, 7.777, 23.828], [4.572, 2.531, 22.012], [5.855, 7.901, 19.914], [5.559, 2.378, 18.228], [8.456, 4.313, 20.245], [3.176, 4.288, 19.992], [5.629, 9.728, 18.0], [6.042, 2.529, 23.406], [9.815, 9.528, 22.02], [1.836, 2.607, 19.703], [2.947, 2.18, 18.028], [6.974, 2.473, 19.7], [4.895, 0.781, 23.828], [7.288, 6.037, 21.828], [6.04, 9.528, 23.409], [0.388, 5.831, 17.948], [3.147, 7.706, 20.177], [6.766, 9.357, 16.258], [0.792, 6.029, 23.402], [9.771, 0.977, 18.417], [1.642, 9.501, 19.694], [8.446, 0.647, 19.99], [3.454, 7.779, 22.297], [6.036, 6.03, 23.409], [8.426, 2.631, 18.263], [8.372, 5.954, 18.23], [8.701, 7.781, 22.311], [3.096, 9.551, 18.332], [7.286, 9.53, 21.824], [6.964, 6.036, 19.723], [4.571, 6.031, 22.009], [10.149, 4.283, 23.831], [8.018, 8.94, 17.771], [2.09, 7.782, 23.775], [0.302, 5.792, 14.294], [9.817, 6.032, 22.016], [1.826, 6.032, 19.633], [7.075, 9.471, 19.679], [3.175, 0.864, 20.234], [3.457, 4.28, 22.294], [7.588, 0.633, 15.928], [5.899, 0.685, 20.068], [2.043, 2.532, 21.811], [2.842, 6.452, 17.917], [2.09, 4.276, 23.768], [4.386, 7.783, 18.439], [3.459, 0.779, 22.295], [8.705, 4.281, 22.309], [10.15, 0.78, 23.829], [9.819, 2.533, 22.017], [0.795, 9.527, 23.401], [0.05, 9.593, 18.321], [8.707, 0.78, 22.306], [2.09, 0.777, 23.765], [0.636, 4.319, 20.01], [9.684, 7.678, 18.219], [2.041, 6.036, 21.816], [10.148, 7.777, 23.833], [7.292, 2.535, 21.822], [5.08, 6.832, 13.903], [1.463, 6.3, 16.188], [9.222, 0.074, 13.921], [4.479, 4.393, 16.437], [6.342, 9.005, 12.75], [8.918, 2.537, 14.371], [3.562, 4.51, 13.997], [2.853, 7.417, 15.252], [5.267, 7.733, 16.469], [2.726, 0.054, 13.988], [3.484, 2.128, 15.263], [8.437, 7.843, 20.113], [1.849, 4.069, 15.822], [5.424, 6.03, 18.435], [1.087, 9.143, 13.396], [2.085, 0.007, 15.791], [0.442, 3.855, 13.769], [1.66, 1.919, 16.363], [4.6, 4.206, 18.402], [9.905, 8.331, 14.086], [8.087, 1.63, 12.606], [10.37, 7.725, 16.203]]}, "structure_after_r2SCAN": {"cell_angstrom": [10.5, 10.5, 29.0], "elements": "O O O O Si O O Si Si Si O O Si O O O O Si Si O O O O O Si Si O Si O O O O O Si Si Si O Si Si Si Si O O O O O O Si O O O O O O O O O O Si Si Si O O Si O O Si O O O Si O O O O O Hf O O Hf O O O O Hf O O O O O O O Hf O Hf O Hf O O Hf O O Hf Hf Hf Hf O Hf Hf O O Hf O O Hf O O O O O O Hf Hf O Hf O O O O O Hf Hf Hf O O Hf O Hf O O Hf O O O O Sc O O Ce O O O O Ce O O O O O O Ce Sc Sc Ce Sc O", "tags": "1011010000011000100100010110010101111111100011011001010111101110100100012111122221221221111122111222111211122112121221212111211212122222122112221111111111111111111111", "positions_angstrom": [[1.44, 5.8, 10.468], [8.428, 9.501, 7.313], [1.556, 2.591, 9.193], [0.621, 0.61, 19.835], [6.46, 1.243, 5.837], [7.765, 3.262, 11.735], [7.334, 5.438, 5.554], [0.918, 10.482, 6.351], [5.293, 10.36, 8.082], [8.407, 6.592, 6.012], [3.147, 2.494, 5.92], [4.704, 9.029, 14.536], [8.122, 6.854, 10.494], [2.041, 4.934, 5.89], [6.105, 4.55, 7.804], [6.341, 0.931, 7.429], [5.005, 0.014, 9.679], [0.314, 2.493, 8.164], [7.405, 8.448, 8.009], [2.604, 9.527, 9.63], [0.814, 1.424, 7.074], [8.409, 8.034, 5.182], [5.873, 8.886, 7.62], [4.091, 5.146, 9.911], [0.693, 5.272, 6.758], [3.644, 10.301, 10.594], [6.456, 0.227, 12.882], [3.574, 0.929, 5.965], [9.287, 2.164, 8.557], [5.743, 3.304, 9.967], [3.861, 0.274, 7.441], [4.049, 9.538, 11.935], [2.281, 0.068, 5.453], [1.074, 9.455, 9.148], [4.337, 7.502, 15.084], [2.825, 5.144, 10.909], [5.594, 4.526, 12.349], [0.474, 6.549, 9.441], [9.562, 1.296, 10.032], [8.905, 0.823, 15.127], [3.435, 3.446, 15.35], [7.872, 6.982, 7.504], [10.147, 10.115, 5.403], [5.003, 0.852, 5.167], [8.272, 7.498, 11.98], [0.459, 8.118, 9.748], [0.218, 3.897, 7.423], [6.602, 4.162, 11.131], [2.759, 1.135, 11.1], [9.927, 5.966, 5.987], [1.153, 6.205, 7.986], [7.052, 5.616, 10.51], [7.592, 0.254, 5.177], [1.154, 1.779, 13.951], [3.555, 4.084, 7.931], [8.336, 0.687, 10.78], [3.355, 5.992, 12.166], [10.054, 0.784, 16.266], [1.682, 2.316, 10.769], [6.264, 4.364, 6.172], [4.449, 5.302, 13.143], [0.19, 0.191, 9.65], [9.44, 6.156, 9.79], [4.898, 4.13, 8.844], [0.068, 2.156, 11.165], [6.743, 2.852, 5.722], [3.355, 4.049, 6.305], [2.285, 3.658, 11.466], [0.94, 9.397, 7.555], [4.732, 4.597, 5.617], [8.635, 9.6, 5.704], [7.53, 8.158, 9.618], [4.512, 9.232, 21.971], [0.574, 7.381, 19.708], [0.405, 2.391, 18.014], [5.947, 3.927, 19.915], [9.563, 4.006, 18.589], [7.281, 0.486, 23.73], [1.983, 9.231, 21.764], [0.741, 2.233, 23.353], [7.281, 7.488, 23.742], [7.459, 8.257, 14.581], [7.281, 3.981, 23.737], [4.838, 3.987, 23.779], [4.348, 0.487, 18.622], [4.838, 7.481, 23.782], [4.517, 2.235, 21.966], [5.804, 7.618, 19.868], [5.506, 2.093, 18.194], [8.395, 4.016, 20.184], [3.118, 3.991, 19.927], [5.6, 9.48, 17.966], [5.986, 2.233, 23.359], [9.76, 9.232, 21.974], [1.774, 2.317, 19.656], [2.885, 1.873, 17.965], [6.923, 2.192, 19.661], [4.839, 0.485, 23.782], [7.232, 5.741, 21.781], [5.985, 9.232, 23.362], [0.331, 5.55, 17.89], [3.094, 7.403, 20.125], [6.722, 9.095, 16.282], [0.736, 5.733, 23.355], [9.719, 0.667, 18.382], [1.603, 9.215, 19.655], [8.391, 0.352, 19.937], [3.398, 7.483, 22.25], [5.981, 5.734, 23.362], [8.376, 2.328, 18.219], [8.324, 5.674, 18.19], [8.645, 7.485, 22.264], [3.06, 9.258, 18.292], [7.231, 9.234, 21.777], [6.914, 5.746, 19.68], [4.515, 5.735, 21.962], [10.093, 3.987, 23.784], [8.003, 8.686, 17.728], [2.034, 7.486, 23.728], [0.24, 5.525, 14.281], [9.761, 5.736, 21.969], [1.772, 5.732, 19.596], [7.016, 9.196, 19.663], [3.104, 0.572, 20.182], [3.401, 3.984, 22.247], [7.509, 0.363, 15.859], [5.833, 0.404, 20.05], [1.988, 2.236, 21.764], [2.792, 6.157, 17.868], [2.034, 3.98, 23.722], [4.327, 7.482, 18.419], [3.403, 0.483, 22.248], [8.649, 3.985, 22.262], [10.094, 0.484, 23.782], [9.764, 2.237, 21.97], [0.74, 9.231, 23.354], [0.028, 9.295, 18.272], [8.651, 0.484, 22.259], [2.034, 0.481, 23.718], [0.568, 4.025, 19.949], [9.64, 7.387, 18.218], [1.985, 5.74, 21.769], [10.092, 7.481, 23.786], [7.236, 2.239, 21.776], [5.107, 6.553, 13.951], [1.416, 6.013, 16.161], [9.13, -0.187, 13.852], [4.399, 4.1, 16.391], [6.301, 8.782, 12.781], [8.858, 2.278, 14.339], [3.584, 4.208, 13.926], [2.81, 7.105, 15.194], [5.201, 7.513, 16.441], [2.692, -0.159, 13.923], [3.437, 1.84, 15.176], [8.391, 7.56, 20.053], [1.8, 3.778, 15.727], [5.395, 5.747, 18.366], [1.053, 8.903, 13.369], [2.042, -0.263, 15.736], [0.358, 3.585, 13.754], [1.598, 1.626, 16.336], [4.552, 3.923, 18.364], [9.877, 8.082, 14.078], [7.98, 1.453, 12.573], [10.314, 7.463, 16.142]]}, "run_times": ["melt and quench of 2 cells with the learned potential PET-MAD, 64 runs (166 atoms): 2,159 to 4,455 s each on 4 vCPUs (AMD EPYC, Intel Xeon).", "r²SCAN relaxation, 127 runs (166 atoms): 387 to 5,953 s each on 16 vCPUs (AMD EPYC, Intel Xeon).", "HSE06 single point, 4 runs (166 atoms): 468 to 1,099 s each on 16 vCPUs (AMD EPYC, Intel Xeon)."]}